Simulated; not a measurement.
{"formula": "BaPtZn2P", "space_group": "I4mm", "property": "optical response and colour of a metal", "method": {"name": "r²SCAN", "program": "dft", "known_error": "In our tests on 21 metals, its reflectance near 633 nm missed the measured one by 4 percentage points in the median, but by 19 to 28 in copper, TiN and AuAl₂, and in an earlier test by 38 in VN."}, "notes": ["The spectrum is that of independent particles, without local fields or spin–orbit coupling. The free electrons' damping isn't calculated, but taken as 0.1 eV. The transitions between bands are smeared by 0.1 eV, and their lifetimes, which would smooth peaks and dips, are left out.", "A reflectance is a flat surface's at normal incidence, and the colour is that of its mirror reflection in daylight. They and ε are means over polarisations. The film is free-standing and has that mean ε, and the sunlight is AM1.5G. The sphere is far smaller than the wavelength, and a value for a range is a mean over photon energy. The dip is the lowest clear local minimum from 390 to 750 nm, and its place is only rough.", "The lowest plasmon is taken as the first energy at which ε₁ rises through zero with an ε₂ under 2, or under 5 if that zero is sharp. The strongest peak of energy loss can lie far higher. Over 8 eV ε₁ often grazes zero, so the plasmon can be many eV wide, and another zero could have counted. Its energy hasn't been tested against measurement."], "values": {"unscreened_plasma_energy_of_free_electrons_eV": 4.71, "least_unscreened_plasma_energy_over_polarisations_eV": 4.53, "polarisation_of_plasmon_and_onset": "along c", "lowest_plasmon_eV": 11.67, "interband_onset_eV": null, "reflectance_percent": {"450 nm": 45, "550 nm": 39, "633 nm": 39, "650 nm": 41}, "permittivity_at_633_nm": {"ε1": 5.0, "ε2": 11}, "dip_in_reflectance": {"wavelength_nm": 600, "reflectance_percent": 38}, "interband_ε2": {"0.5 eV": 13, "0.75 eV": 12, "1 eV": 7.2, "1.25 eV": 6.4, "1.5 eV": 9.7, "2 eV": 10, "3 eV": 14, "5 eV": 7.3}, "colour_CIELAB": {"L*": 69, "a*": 2, "b*": -6, "C*": 6}, "sunlight_absorbed_by_an_opaque_piece_percent": 52, "daylight_through_a_10_nm_film_percent": 34, "width_of_hyperbolic_range_eV": 0.0, "absorption_of_a_small_sphere_in_water_um2_per_um3": {"400 to 700 nm": 14, "700 to 1350 nm": 10}, "mean_interband_ε2_from_800_to_2500_nm": 9.1}, "structure": {"cell": {"a": 4.332, "c": 10.855}, "sites": [["Ba", "2a", 0, 0, 0], ["Pt", "2a", 0, 0, 0.3747], ["Zn", "4b", 0, 0.5, 0.2449], ["P", "2a", 0, 0, 0.601]], "relaxed_in": "r²SCAN", "starting_structure": "a calculated one from the Open Quantum Materials Database"}, "ground_state": {"method": "r²SCAN", "program": "dft", "energy_above_hull_meV_per_atom": 100, "magnetic_order": "none"}, "notes_on_the_results": {"notes": ["The free electrons' plasma energy is 4.71 eV (4.5 across c and 5.1 along c). The plasmon is given for light polarised along c, where the crystal conducts best. That polarisation's ε₁ first rises through zero at 1.38 eV, but with an ε₂ of 6.7 that is too damped to count as a plasmon. The lowest zero that is sharp, or has little loss, is the plasmon at 11.67 eV.", "Up to 8 eV, the mean ε₂ of the transitions between bands has a local peak of 15 at 2.8 eV. For light polarised along c, the ε₂ of the transitions between bands is already over 1 at 0.3 eV, the lowest energy that is looked at, so no onset is given. A clear window, in which it stays under 1 just above the plasmon, is looked for only where the plasmon lies under 5 eV.", "Between 0.5 and 5 eV, a small sphere of it in water absorbs with its most prominent peak at 1.12 eV, where its cross-section for each volume is 13 μm² per μm³ and ε is −1.5 + 7.1i for the polarisation that absorbs most. By 5 eV that cross-section has risen further, to 64. The sphere's plasmon needs ε₁ near −3.5 and a small ε₂.", "From 4.05 eV to 4.71 eV, ε₁ is negative for one polarisation and positive for another, and that is the widest of several such stretches. But to count as hyperbolic it has to be larger in size than ε₂ in both, and no such range is 0.05 eV wide. Within that stretch it comes nearest at 4.22 eV, where ε is 1.9 + 6.2i across c and −2.7 + 8.8i along c."]}, "run_times": {"this_property": ["r²SCAN single point with independent-particle optics (5 atoms, 576 k-points, 70 bands, k·p interpolation between the k-points): 70 s on 4 vCPUs (Intel Xeon)."]}}